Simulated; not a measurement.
{"material": "PbHfO₃/Sr₀.₅Ca₀.₅Zr₀.₂₅Hf₀.₇₅O₃ on PbSnO₃(001)", "family": "junctions of perovskite oxides", "design": {"substrate": "PbSnO3", "face": "001", "first": "PbHfO3", "second": "Sr0.5Ca0.5Zr0.25Hf0.75O3"}, "junction": "PbHfO₃/Sr₀.₅Ca₀.₅Zr₀.₂₅Hf₀.₇₅O₃ on PbSnO₃(001)", "structure": "perovskite", "substrate": "PbSnO₃", "face": "(001)", "method": {"program": "dft", "version": "0.2.0 for most permittivities and relaxations of superlattices", "settings": "PAW at 520 eV. Each layer is relaxed in r²SCAN as a strained bulk crystal. Its band edges are those of a dielectric-dependent hybrid, which is PBE0 with its share of exact exchange set once to the inverse of the layer's electronic permittivity in r²SCAN. r²SCAN adds the shifts from a finer k-mesh and from spin–orbit coupling. The potentials at the atoms of an r²SCAN superlattice line up the two layers, whose middles are held while the interfaces relax, and the barriers are the mean of its two interfaces'."}, "check_against_measurements": {"summary": "The barrier for holes was compared with five measured junctions (Schafranek et al., 2011; Treske et al., 2015; Baniecki et al., 2017; Kim et al., 2019; Hoffmann et al., 2026), which are too few for a verdict. Two of the five are photoemission values that their authors think 0.3 and 0.4 eV too small, and two more junctions were left out since laboratories disagree. Its mean error was 0.58 eV in a value, more than the measured values' mean size of 0.34 eV, and 0.43 eV in a change between two junctions, which beats predicting no change (0.73 eV) only through one of the five. Two barriers calculated as 1.1 eV were measured as 0.16 and 0.30 eV, and one calculated as −0.54 eV as 0.15 eV. HSE06, which hadn't been chosen beforehand, did better on the same five, with 0.37 eV in a value and 0.16 eV in a change. The barrier for electrons did worse than predicting no change, with a mean error of 1.2 eV on six junctions, whose values were derived from valence offsets and gaps, or from tunnelling fits that their authors call underestimates (Kim et al., 2017 and 2019; Cho et al., 2021). Alloys and the gaps are unchecked.", "properties": {"barrier for holes": {"bar": "missed, with too few cases, an error in a change of 0.43 eV, against a bar of 0.35 and 0.73 for predicting no change, and an error in a value of 0.58 eV, against a bar of 0.17", "least_change_taken_as_resolved": "0.75 eV"}}, "failed": {"barrier for electrons": "an error in a change of 0.83 eV, against a bar of 0.13 and 0.27 for predicting no change"}}, "warnings": "An alloy is one small ordered cell, the interfaces are undoped, and the atoms don't vibrate. Whether a layer could be grown, or would relax its strain, separate or take another structure, is untested. Each bulk layer keeps a centre of inversion, so a ferroelectric is calculated unpolarised. The superlattice's free planes can polarise. In five junctions with a titanate, barring their moves in the plane changed the r²SCAN line-up by up to 0.05 eV. Relaxed in the DFT code's r²SCAN, eleven alloys' lattice constants lay from 0.1% below to 0.8% above the interpolated ones, so an alloy's strains can be out by that much. Two B cations in equal amounts are in rock-salt order, whose gap may be far from a random alloy's. The layers share an AO plane at one interface and a BO₂ plane at the other, and the barriers are the mean of the two. Those planes leave no charge even where the cations' valences differ, so any electron gas is left out.", "definitions": "The barrier for electrons is the second layer's conduction edge less the first's, and that for holes is the first's valence edge less the second's. Of the four methods, the last is the result, and the only one that the check against measurements speaks of. The substrate only sets the lattice in the plane. Strain is positive under tension, against a lattice that in an alloy is interpolated linearly between calculated ones.", "barriers_from_the_first_layer_into_the_second_eV": {"r²SCAN": {"electrons": 0.781, "holes": 0.648}, "HSE06": {"electrons": 0.984, "holes": 0.948}, "dielectric-dependent hybrid": {"electrons": 1.187, "holes": 1.27}, "that hybrid with spin–orbit coupling": {"electrons": 1.551, "holes": 1.222}}, "calculated_alignment": "straddling (type I)", "layers": [{"material": "PbHfO₃", "is_an_ordered_model_of_an_alloy": false, "strains_along_the_cell_vectors_in_the_plane_percent": [-0.95, -0.95], "principal_strains_in_the_plane_percent": [-0.95, -0.95], "strain_along_the_growth_percent": 0.78, "mean_bonds_A": {"Hf–O": 2.083}, "mean_B_O_B_angles_degrees": {"in the plane": 157.9, "across the plane": 160.9}, "electronic_permittivity_r2scan": 5.78, "share_of_exact_exchange": 0.173, "orbitals_of_the_edges_r2scan": {"valence": {"O 2p": 0.76, "Pb 6s": 0.232}, "conduction": {"O 2s": 0.153, "O 2p": 0.086, "Hf 5s": 0.01, "Hf 6s": 0.007, "Hf 5d": 0.049, "Pb 6p": 0.693}}, "gap_eV": {"r²SCAN": 3.202, "HSE06": 3.772, "dielectric-dependent hybrid": 3.921, "that hybrid with spin–orbit coupling": 3.543}, "structure_before_relaxing_A": {"symbols": ["O", "O", "O", "O", "O", "O", "O", "O", "O", "O", "O", "O", "Hf", "Hf", "Hf", "Hf", "Pb", "Pb", "Pb", "Pb"], "cell": [[5.759, 0.0, 0.0], [0.0, 5.759, 0.0], [0.0, 0.0, 8.269024]], "positions": [[1.295775, 1.583725, -0.206732], [4.175275, 1.295775, 0.206732], [1.583725, 4.463225, -0.206732], [4.463225, 4.175275, 0.206732], [0.287942, 0.0, 2.067256], [2.591558, 2.8795, 2.067256], [1.295775, 1.583725, 4.341243], [4.175275, 1.295775, 3.92778], [1.583725, 4.463225, 4.341243], [4.463225, 4.175275, 3.92778], [-0.287942, 0.0, 6.201768], [3.167442, 2.8795, 6.201768], [0.0, 0.0, 0.0], [2.8795, 2.8795, 0.0], [0.0, 0.0, 4.134512], [2.8795, 2.8795, 4.134512], [2.8795, 0.0, 2.067256], [0.0, 2.8795, 2.067256], [2.8795, 0.0, 6.201768], [0.0, 2.8795, 6.201768]]}, "structure_after_relaxing_A": {"symbols": ["O", "O", "O", "O", "O", "O", "O", "O", "O", "O", "O", "O", "Hf", "Hf", "Hf", "Hf", "Pb", "Pb", "Pb", "Pb"], "cell": [[5.759, 0.0, 0.0], [0.0, 5.759, 0.0], [0.0, 0.0, 8.285856]], "positions": [[1.220832, 1.657303, 8.033934], [4.100332, 1.222197, 0.251922], [1.658668, 4.536803, 8.033934], [4.538168, 4.101697, 0.251922], [0.346511, 0.040899, 2.071464], [2.532989, 2.920399, 2.071464], [1.220832, 1.657303, 4.39485], [4.100332, 1.222197, 3.891006], [1.658668, 4.536803, 4.39485], [4.538168, 4.101697, 3.891006], [5.412489, -0.040899, 6.214392], [3.226011, 2.838601, 6.214392], [0.0, 0.0, 0.0], [2.8795, 2.8795, 0.0], [0.0, 0.0, 4.142928], [2.8795, 2.8795, 4.142928], [2.888431, -0.07893, 2.071464], [-0.008931, 2.80057, 2.071464], [2.870569, 0.07893, 6.214392], [0.008931, 2.95843, 6.214392]]}}, {"material": "Sr₀.₅Ca₀.₅Zr₀.₂₅Hf₀.₇₅O₃", "is_an_ordered_model_of_an_alloy": true, "strains_along_the_cell_vectors_in_the_plane_percent": [0.72, 0.72], "principal_strains_in_the_plane_percent": [0.72, 0.72], "strain_along_the_growth_percent": -0.26, "mean_bonds_A": {"Zr–O": 2.102, "Hf–O": 2.09}, "mean_B_O_B_angles_degrees": {"in the plane": 152.3, "across the plane": 150.7}, "electronic_permittivity_r2scan": 4.13, "share_of_exact_exchange": 0.242, "orbitals_of_the_edges_r2scan": {"valence": {"O 2p": 0.985, "Hf 5p": 0.005, "Hf 4f": 0.006}, "conduction": {"O 2p": 0.031, "Zr 4d": 0.39, "Hf 5d": 0.577}}, "gap_eV": {"r²SCAN": 4.631, "HSE06": 5.704, "dielectric-dependent hybrid": 6.378, "that hybrid with spin–orbit coupling": 6.317}, "structure_before_relaxing_A": {"symbols": ["O", "O", "O", "O", "O", "O", "O", "O", "O", "O", "O", "O", "Zr", "Hf", "Hf", "Hf", "Sr", "Ca", "Sr", "Ca"], "cell": [[5.759, 0.0, 0.0], [0.0, 5.759, 0.0], [0.0, 0.0, 8.052406]], "positions": [[1.295775, 1.583725, -0.201297], [4.175275, 1.295775, 0.201297], [1.583725, 4.463225, -0.201297], [4.463225, 4.175275, 0.201297], [0.287969, 0.0, 2.013102], [2.591531, 2.8795, 2.013102], [1.295775, 1.583725, 4.2275], [4.175275, 1.295775, 3.824906], [1.583725, 4.463225, 4.2275], [4.463225, 4.175275, 3.824906], [-0.287969, 0.0, 6.039305], [3.167469, 2.8795, 6.039305], [0.0, 0.0, 0.0], [2.8795, 2.8795, 0.0], [0.0, 0.0, 4.026203], [2.8795, 2.8795, 4.026203], [2.8795, 0.0, 2.013102], [0.0, 2.8795, 2.013102], [2.8795, 0.0, 6.039305], [0.0, 2.8795, 6.039305]]}, "structure_after_relaxing_A": {"symbols": ["O", "O", "O", "O", "O", "O", "O", "O", "O", "O", "O", "O", "Zr", "Hf", "Hf", "Hf", "Sr", "Ca", "Sr", "Ca"], "cell": [[5.759, 0.0, 0.0], [0.0, 5.759, 0.0], [-0.003627, 0.005179, 8.065921]], "positions": [[1.180983, 1.714449, 7.634062], [4.062245, 1.194181, 0.279865], [1.693128, 4.569998, 7.786055], [4.57439, 4.04973, 0.431859], [0.437931, 0.270617, 2.025124], [2.34015, 2.918302, 2.017621], [1.188697, 1.693083, 4.456847], [4.082916, 1.20844, 3.752551], [1.672457, 4.555739, 4.31337], [4.566675, 4.071096, 3.609074], [5.317442, -0.265437, 6.040797], [3.415223, 2.845877, 6.048299], [0.0, 0.0, 0.0], [2.8795, 2.8795, 0.0], [-0.001814, 0.00259, 4.03296], [2.877686, 2.88209, 4.03296], [2.911669, -0.1912, 2.019768], [-0.032008, 2.672113, 2.026132], [2.843704, 0.196379, 6.046153], [0.028381, 3.092067, 6.039788]]}}], "superlattice": {"thicknesses_A": {"PbHfO₃": 22.8, "Sr₀.₅Ca₀.₅Zr₀.₂₅Hf₀.₇₅O₃": 26.2}, "atoms_held": [1, 3, 6, 8, 11, 14, 17, 20, 23, 26, 29, 31, 34, 36, 39, 42, 45, 48, 51, 53, 56, 59, 63, 66, 70, 73, 76, 79, 82, 85, 89, 92, 95, 98, 102, 105, 108, 111, 115, 118], "structure_before_relaxing_A": {"symbols": ["O", "O", "O", "O", "O", "O", "O", "O", "O", "O", "O", "O", "O", "O", "O", "O", "O", "O", "O", "O", "O", "O", "O", "O", "O", "O", "O", "O", "O", "O", "O", "O", "O", "Hf", "Hf", "Hf", "Hf", "Hf", "Hf", "Hf", "Hf", "Hf", "Hf", "Hf", "Pb", "Pb", "Pb", "Pb", "Pb", "Pb", "Pb", "Pb", "Pb", "Pb", "Pb", "O", "O", "O", "O", "O", "O", "O", "O", "O", "O", "O", "O", "O", "O", "O", "O", "O", "O", "O", "O", "O", "O", "O", "O", "O", "O", "O", "O", "O", "O", "O", "O", "O", "O", "O", "O", "O", "O", "O", "Zr", "Zr", "Zr", "Hf", "Hf", "Hf", "Hf", "Hf", "Hf", "Hf", "Hf", "Hf", "Hf", "Sr", "Sr", "Sr", "Ca", "Ca", "Ca", "Sr", "Sr", "Sr", "Sr", "Ca", "Ca", "Ca"], "cell": [[5.759, 0.0, 0.0], [0.0, 5.759, 0.0], [-0.011788, 0.016832, 49.000347]], "positions": [[1.209044, 1.674135, 48.748425], [1.220832, 1.657303, 8.033934], [1.220832, 1.657303, 16.31979], [4.100332, 1.222197, 8.537778], [4.100332, 1.222197, 16.823634], [1.64688, 4.553635, 48.748425], [1.658668, 4.536803, 8.033934], [1.658668, 4.536803, 16.31979], [4.538168, 4.101697, 8.537778], [4.538168, 4.101697, 16.823634], [0.346511, 0.040899, 2.071464], [0.346511, 0.040899, 10.35732], [0.346511, 0.040899, 18.643176], [2.532989, 2.920399, 2.071464], [2.532989, 2.920399, 10.35732], [2.532989, 2.920399, 18.643176], [1.220832, 1.657303, 4.39485], [1.220832, 1.657303, 12.680706], [1.220832, 1.657303, 20.966562], [4.100332, 1.222197, 3.891006], [4.100332, 1.222197, 12.176862], [4.100332, 1.222197, 20.462718], [1.658668, 4.536803, 4.39485], [1.658668, 4.536803, 12.680706], [1.658668, 4.536803, 20.966562], [4.538168, 4.101697, 3.891006], [4.538168, 4.101697, 12.176862], [4.538168, 4.101697, 20.462718], [5.412489, 5.718101, 6.214392], [5.412489, 5.718101, 14.500248], [3.226011, 2.838601, 6.214392], [3.226011, 2.838601, 14.500248], [3.226011, 2.838601, 22.786104], [0.0, 0.0, 0.0], [0.0, 5.759, 8.285856], [0.0, 5.759, 16.571712], [2.8795, 2.8795, 8.285856], [2.8795, 2.8795, 16.571712], [0.0, 5.759, 4.142928], [0.0, 5.759, 12.428784], [0.0, 5.759, 20.71464], [2.8795, 2.8795, 4.142928], [2.8795, 2.8795, 12.428784], [2.8795, 2.8795, 20.71464], [2.888431, 5.68007, 2.071464], [2.888431, 5.68007, 10.35732], [2.888431, 5.68007, 18.643176], [5.750069, 2.80057, 2.071464], [5.750069, 2.80057, 10.35732], [5.750069, 2.80057, 18.643176], [2.870569, 0.07893, 6.214392], [2.870569, 0.07893, 14.500248], [0.008931, 2.95843, 6.214392], [0.008931, 2.95843, 14.500248], [0.008931, 2.95843, 22.786104], [1.183703, 1.710565, 24.370725], [1.180076, 1.715744, 32.436646], [1.176449, 1.720923, 40.502567], [4.061338, 1.195476, 25.082449], [4.057711, 1.200655, 33.14837], [4.054084, 1.205834, 41.214291], [4.062245, 1.194181, 0.279865], [1.695848, 4.566114, 24.522718], [1.692221, 4.571293, 32.588639], [1.688594, 4.576472, 40.65456], [4.573483, 4.051025, 25.234443], [4.569856, 4.056204, 33.300364], [4.566229, 4.061383, 41.366285], [4.57439, 4.04973, 0.431859], [0.437024, 0.271912, 26.827708], [0.433397, 0.277091, 34.893629], [0.42977, 0.28227, 42.95955], [2.339243, 2.919597, 26.820205], [2.335616, 2.924776, 34.886126], [2.331989, 2.929955, 42.952047], [1.18779, 1.694378, 29.259431], [1.184163, 1.699557, 37.325352], [1.180536, 1.704736, 45.391273], [4.082009, 1.209735, 28.555135], [4.078382, 1.214914, 36.621056], [4.074755, 1.220093, 44.686977], [1.67155, 4.557034, 29.115954], [1.667923, 4.562213, 37.181875], [1.664296, 4.567392, 45.247796], [4.565768, 4.072391, 28.411658], [4.562141, 4.07757, 36.477579], [4.558514, 4.082749, 44.5435], [5.320162, 5.489679, 22.77746], [5.316535, 5.494858, 30.843381], [5.312908, 5.500037, 38.909302], [5.309281, 5.505216, 46.975223], [3.414316, 2.847172, 30.850883], [3.410689, 2.852351, 38.916804], [3.407062, 2.85753, 46.982725], [-0.000907, 5.760295, 24.802584], [-0.004534, 5.765474, 32.868505], [-0.008161, 5.770653, 40.934426], [2.878593, 2.880795, 24.802584], [2.874966, 2.885974, 32.868505], [2.871339, 2.891153, 40.934426], [2.8795, 2.8795, 0.0], [-0.002721, 5.762885, 28.835544], [-0.006348, 5.768064, 36.901465], [-0.009975, 5.773243, 44.967386], [2.876779, 2.883385, 28.835544], [2.873152, 2.888564, 36.901465], [2.869525, 2.893743, 44.967386], [2.910762, 5.569095, 26.822352], [2.907135, 5.574274, 34.888273], [2.903508, 5.579453, 42.954194], [5.726085, 2.673408, 26.828716], [5.722458, 2.678587, 34.894637], [5.718831, 2.683766, 42.960558], [2.846424, 0.192495, 22.782816], [2.842797, 0.197674, 30.848737], [2.83917, 0.202853, 38.914658], [2.835543, 0.208032, 46.980579], [0.027474, 3.093362, 30.842372], [0.023847, 3.098541, 38.908293], [0.02022, 3.10372, 46.974214]]}, "structure_after_relaxing_A": {"symbols": ["O", "O", "O", "O", "O", "O", "O", "O", "O", "O", "O", "O", "O", "O", "O", "O", "O", "O", "O", "O", "O", "O", "O", "O", "O", "O", "O", "O", "O", "O", "O", "O", "O", "Hf", "Hf", "Hf", "Hf", "Hf", "Hf", "Hf", "Hf", "Hf", "Hf", "Hf", "Pb", "Pb", "Pb", "Pb", "Pb", "Pb", "Pb", "Pb", "Pb", "Pb", "Pb", "O", "O", "O", "O", "O", "O", "O", "O", "O", "O", "O", "O", "O", "O", "O", "O", "O", "O", "O", "O", "O", "O", "O", "O", "O", "O", "O", "O", "O", "O", "O", "O", "O", "O", "O", "O", "O", "O", "O", "Zr", "Zr", "Zr", "Hf", "Hf", "Hf", "Hf", "Hf", "Hf", "Hf", "Hf", "Hf", "Hf", "Sr", "Sr", "Sr", "Ca", "Ca", "Ca", "Sr", "Sr", "Sr", "Sr", "Ca", "Ca", "Ca"], "cell": [[5.759, 0.0, 0.0], [0.0, 5.759, 0.0], [-0.011788, 0.016832, 49.000347]], "positions": [[1.20601, 1.658943, 48.5856], [1.220832, 1.657303, 8.033934], [1.222638, 1.656274, 16.301737], [4.100332, 1.222197, 8.537778], [4.102794, 1.22511, 16.813068], [1.583687, 4.489881, 48.666288], [1.658668, 4.536803, 8.033934], [1.651289, 4.530029, 16.324175], [4.538168, 4.101697, 8.537778], [4.541557, 4.099911, 16.825195], [0.289173, -0.097267, 2.063693], [0.346511, 0.040899, 10.35732], [0.337653, 0.094839, 18.634571], [2.600716, 2.737007, 2.062937], [2.532989, 2.920399, 10.35732], [2.525539, 2.814605, 18.634748], [1.281042, 1.592927, 4.423973], [1.220832, 1.657303, 12.680706], [1.26797, 1.611902, 21.021045], [4.109339, 1.216969, 3.926619], [4.100332, 1.222197, 12.176862], [4.098841, 1.222535, 20.475031], [1.60353, 4.472723, 4.404292], [1.658668, 4.536803, 12.680706], [1.649361, 4.527672, 20.968204], [4.52904, 4.102388, 3.908585], [4.538168, 4.101697, 12.176862], [4.523046, 4.117704, 20.41949], [5.404252, 5.679009, 6.217148], [5.412489, 5.718101, 14.500248], [3.237856, 2.805774, 6.216324], [3.226011, 2.838601, 14.500248], [3.246987, 2.81955, 22.762027], [0.000337, 0.046319, -0.022107], [0.0, 5.759, 8.285856], [0.004315, 5.758755, 16.567289], [2.8795, 2.8795, 8.285856], [2.878374, 2.89281, 16.568427], [0.010955, 5.790824, 4.150793], [0.0, 5.759, 12.428784], [-0.000354, 5.742345, 20.706885], [2.873627, 2.906749, 4.147224], [2.8795, 2.8795, 12.428784], [2.884998, 2.912475, 20.704085], [2.931028, 5.928386, 2.084902], [2.888431, 5.68007, 10.35732], [2.907293, 5.79715, 18.64889], [5.7135, 3.067589, 2.066453], [5.750069, 2.80057, 10.35732], [5.750811, 2.787216, 18.614465], [2.875788, 0.135166, 6.213029], [2.870569, 0.07893, 14.500248], [0.006955, 3.01399, 6.216204], [0.008931, 2.95843, 14.500248], [0.042734, 2.863015, 22.758305], [1.254186, 1.654979, 24.485855], [1.180076, 1.715744, 32.436646], [1.176221, 1.720552, 40.498314], [4.125556, 1.240459, 25.113399], [4.057711, 1.200655, 33.14837], [4.051375, 1.207121, 41.212512], [4.04454, 1.160989, 0.195769], [1.746368, 4.594904, 24.567373], [1.692221, 4.571293, 32.588639], [1.685587, 4.577061, 40.652367], [4.573574, 4.066684, 25.251159], [4.569856, 4.056204, 33.300364], [4.562768, 4.063825, 41.369906], [4.553528, 4.06549, 0.244944], [0.436294, 0.251017, 26.841158], [0.433397, 0.277091, 34.893629], [0.428198, 0.289081, 42.958439], [2.339384, 2.925706, 26.835717], [2.335616, 2.924776, 34.886126], [2.325001, 2.933629, 42.948573], [1.19122, 1.690243, 29.259034], [1.184163, 1.699557, 37.325352], [1.166203, 1.71997, 45.390648], [4.0908, 1.213075, 28.558465], [4.078382, 1.214914, 36.621056], [4.064844, 1.224176, 44.674733], [1.675606, 4.55543, 29.133984], [1.667923, 4.562213, 37.181875], [1.658231, 4.574851, 45.242862], [4.569776, 4.066553, 28.419092], [4.562141, 4.07757, 36.477579], [4.549484, 4.092117, 44.558374], [5.370283, 5.755833, 22.755698], [5.312465, 5.491262, 30.848369], [5.312908, 5.500037, 38.909302], [5.320451, 5.54416, 46.976752], [3.418926, 2.842677, 30.855922], [3.410689, 2.852351, 38.916804], [3.390014, 2.837979, 46.974857], [0.012276, 5.712724, 24.818159], [-0.004534, 5.765474, 32.868505], [-0.009952, 5.773485, 40.934007], [2.890258, 2.878358, 24.834459], [2.874966, 2.885974, 32.868505], [2.8687, 2.892149, 40.932323], [2.872484, 2.915689, -0.02713], [-0.001767, 5.752612, 28.84399], [-0.006348, 5.768064, 36.901465], [-0.013288, 5.786523, 44.965445], [2.879932, 2.886217, 28.845736], [2.873152, 2.888564, 36.901465], [2.85751, 2.894, 44.960647], [2.909134, 5.588569, 26.82519], [2.907135, 5.574274, 34.888273], [2.899834, 5.579276, 42.951302], [5.724601, 2.632901, 26.845363], [5.722458, 2.678587, 34.894637], [5.710371, 2.690184, 42.970101], [2.848645, 0.168219, 22.740235], [2.844272, 0.200536, 30.854778], [2.83917, 0.202853, 38.914658], [2.837484, 0.197888, 46.980475], [0.029792, 3.090563, 30.844506], [0.023847, 3.098541, 38.908293], [0.01095, 3.140204, 46.996426]]}}, "run_times": ["r²SCAN relaxation of a strained layer in the DFT code, 4 runs (20 atoms): 82 to 178 s each on 16 vCPUs (Intel Xeon).", "r²SCAN bands and permittivity of a strained layer in the DFT code, 2 runs (20 atoms): 164 to 220 s each on 16 vCPUs (Intel Xeon).", "r²SCAN, HSE06, dielectric-dependent hybrid and spin–orbit levels of a strained layer in the DFT code, 2 runs (20 atoms): 227 to 1,027 s each on 16 vCPUs (Intel Xeon).", "r²SCAN relaxation of the superlattice (120 atoms): 701 s on 16 vCPUs (Intel Xeon)."]}